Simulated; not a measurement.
{"formula": "Ti2CrPt", "space_group": "P4/mmm", "property": "orbital make-up of the electronic states", "method": {"name": "r²SCAN, with Löwdin's projections of the states", "program": "our DFT code", "known_error": "In our tests on 61 crystals, our DFT code and VASP agreed within 0.05 eV on a centre and 1 point on a share nine times in ten, but another choice of orbitals often changes a share by 10 to 60% of itself, and typically moves a centre by 0.1 eV, or by 0.3 for an early metal's d and 0.7 for a metal's p."}, "notes": ["Our DFT code projects the states on free atoms' orbitals, made orthogonal by Löwdin's method, and our own script averages over energy, so counts and shares are approximate.", "A shell's centre is the mean energy of the middle 80% of its filled states, over all its element's atoms, and its marks are the means around their 10% and 90% points. Its count includes its share of the bonds, so a formally empty shell has one too.", "Energies are from the Fermi level, and states are counted down to −12 eV, or −17 for Ti 3d and Cr 3d. A shell may have gaps between its marks, so its centre is a mean and needn't be a level. Weight in a distant band can pull a mark far out, and the centre too.", "Densities of states are of both spins, and are converged to about 5%, except beside narrow peaks and in dips. Those at the Fermi level are averaged over about 0.1 eV, so beside a steep edge they take in its tail.", "The rest of the states lies in shells that aren't named, such as most elements' outer s, or in no orbital, as between the atoms. Most metals' empty p shells aren't projected on, so their neighbours' counts and shares take in part of that weight.", "These states are calculated without spin–orbit coupling, which would split Pt 5d.", "The remaining notes are on the crystal's structure and ground state.", "r²SCAN puts the magnetic metals Cr, Fe and Co too low in energy beside many of their compounds, so one that has been made can seem unstable, most of all where that element is among its competing phases.", "r²SCAN can give a metal moments that are too large, or that the real one lacks, and can choose the wrong order."], "structure": {"cell": {"a": 3.102, "c": 6.115}, "sites": [["Ti", "2g", 0, 0, 0.2355], ["Cr", "1c", 0.5, 0.5, 0], ["Pt", "1d", 0.5, 0.5, 0.5]], "relaxed_in": "r²SCAN", "starting_structure": "a calculated one from the Alexandria database"}, "values": {"filled_shells": {"Ti 3d": {"electrons_per_atom": 2.8, "centre_eV": -2.09, "lower_mark_eV": -4.9, "upper_mark_eV": -0.5}, "Cr 3d": {"electrons_per_atom": 5.3, "centre_eV": -1.57, "lower_mark_eV": -3.1, "upper_mark_eV": -0.6}, "Pt 5d": {"electrons_per_atom": 8.9, "centre_eV": -4.37, "lower_mark_eV": -5.5, "upper_mark_eV": -2.3}}, "states_at_the_fermi_level_per_eV_per_atom": 0.52, "mean_states_per_eV_per_atom_in_ranges_from_the_fermi_level": {"−1.5 to 0 eV": 1.02, "−0.3 to 0 eV": 0.54, "0 to 0.3 eV": 0.61, "0 to 1.5 eV": 1.03}, "shares_at_the_fermi_level_percent": {"Ti 3d": 45, "Cr 3d": 26, "Pt 5d": 11, "the rest": 18}, "states_at_the_fermi_level_per_eV_per_atom_of_its_element": {"Ti 3d": 0.48, "Cr 3d": 0.54, "Pt 5d": 0.23}}, "ground_state": {"method": "r²SCAN", "program": "our DFT code", "energy_above_hull_meV_per_atom": 71, "magnetic_order": "ferromagnetic"}, "notes_on_the_results": {"notes": ["Within 1.5 eV of the Fermi level the density of states, per eV and atom and averaged over about 0.1 eV, is highest (1.57) at +1.40 eV. Within 1.5 eV of the Fermi level it is lowest (0.52) at the Fermi level."]}, "run_times": {"this_property": ["Our DFT code, r²SCAN single point with density of states (4 atoms, 726 k-points, 4,851-point k-mesh for the density of states, spin-polarised): 47 s on 4 vCPUs (AMD EPYC)."]}}